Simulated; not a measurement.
{"formula": "Ag2SnTeSe2", "space_group": "Cmc2_1", "property": "Raman spectrum", "method": {"name": "harmonic modes at Γ, from force constants by displacements in r²SCAN+rVV10, and Born charges and Raman tensors by perturbation theory in r²SCAN, with Placzek's formula for a powder's areas at 532 nm and 300 K, off resonance", "program": "The DFT code, with our own scripts for the modes, their symmetries and their areas", "known_error": "In our tests on 40 insulators, half of 110 measured Raman lines were met within 1.4%, and nine in ten within 7%."}, "notes": ["Strongest means of largest area. Widths aren't calculated, and a narrow line may stand taller.", "Only a few kinds of bond are examined in naming a mode's motion, so it may also stretch others.", "Stability away from Γ wasn't calculated.", "The values leave out spin–orbit coupling.", "The remaining notes are on the crystal's structure and ground state.", "The ground state's two gaps alone don't show whether spin–orbit coupling has inverted the bands.", "r²SCAN+rVV10 puts Cu's and Ag's filled d levels too high, so such a compound's gap is typically 0.6 to 1.1 eV too narrow, and can close."], "caution": "Some of these results are doubtful; see the notes after them.", "values": {"lines_allowed_by_symmetry": 33, "strongest_line_cm-1": null, "strongest_line_percent_of_area": null, "strongest_line_efficiency_1e-9_per_cm_per_sr": null, "total_efficiency_1e-9_per_cm_per_sr": null, "lines": [{"frequency_cm-1": 17, "symmetry": "A2", "area_percent_of_strongest": null, "kinetic_energy_and_motion": "Ag 54%, Te 20%, Se 17%"}, {"frequency_cm-1": 21, "symmetry": "A1", "area_percent_of_strongest": null, "kinetic_energy_and_motion": "Ag 55%, Se 26%"}, {"frequency_cm-1": 24, "symmetry": "A2", "area_percent_of_strongest": null, "kinetic_energy_and_motion": "Ag 70%, Se 20%"}, {"frequency_cm-1": 26, "symmetry": "B1", "area_percent_of_strongest": null, "kinetic_energy_and_motion": "Ag 73%, Se 26%"}, {"frequency_cm-1": 38, "symmetry": "B1", "area_percent_of_strongest": null, "kinetic_energy_and_motion": "Ag 51%, Sn 19%, Se 18%"}, {"frequency_cm-1": 42, "symmetry": "A1", "area_percent_of_strongest": null, "kinetic_energy_and_motion": "Ag 63%"}, {"frequency_cm-1": 43, "symmetry": "B2", "area_percent_of_strongest": null, "kinetic_energy_and_motion": "Ag 62%, Te 15%"}, {"frequency_cm-1": 49, "symmetry": "A2", "area_percent_of_strongest": null, "kinetic_energy_and_motion": "Ag 41%, Sn 29%, Se 29%"}, {"frequency_cm-1": 54, "symmetry": "B2", "area_percent_of_strongest": null, "kinetic_energy_and_motion": "Ag 40%, Sn 28%, Te 18%"}, {"frequency_cm-1": 56, "symmetry": "A1", "area_percent_of_strongest": null, "kinetic_energy_and_motion": "Sn 38%, Te 32%, Ag 25%"}, {"frequency_cm-1": 92, "symmetry": "B2", "area_percent_of_strongest": null, "kinetic_energy_and_motion": "Ag 73%, Te 15%"}, {"frequency_cm-1": 95, "symmetry": "A1", "area_percent_of_strongest": null, "kinetic_energy_and_motion": "Ag 64%, Sn 20%"}, {"frequency_cm-1": 95, "symmetry": "B1", "area_percent_of_strongest": null, "kinetic_energy_and_motion": "Ag 62%, Te 19%"}, {"frequency_cm-1": 100, "symmetry": "A2", "area_percent_of_strongest": null, "kinetic_energy_and_motion": "Ag 55%, Se 22%, Sn 15%"}, {"frequency_cm-1": 103, "symmetry": "B2", "area_percent_of_strongest": null, "kinetic_energy_and_motion": "Ag 48%, Te 27%, Sn 20%"}, {"frequency_cm-1": 113, "symmetry": "A2", "area_percent_of_strongest": null, "kinetic_energy_and_motion": "Te 59%, Ag 36%"}, {"frequency_cm-1": 121, "symmetry": "B1", "area_percent_of_strongest": null, "kinetic_energy_and_motion": "Te 48%, Ag 39%"}, {"frequency_cm-1": 139, "symmetry": "A1", "area_percent_of_strongest": null, "kinetic_energy_and_motion": "Te 58%, Se 21%, Sn 20%"}, {"frequency_cm-1": 142, "symmetry": "B1", "area_percent_of_strongest": null, "kinetic_energy_and_motion": "Se 85%; stretches Ag–Se"}, {"frequency_cm-1": 146, "symmetry": "A2", "area_percent_of_strongest": null, "kinetic_energy_and_motion": "Se 82%, Ag 17%; stretches Ag–Se"}, {"frequency_cm-1": 147, "symmetry": "B2", "area_percent_of_strongest": null, "kinetic_energy_and_motion": "Se 44%, Te 39%"}, {"frequency_cm-1": 150, "symmetry": "A1", "area_percent_of_strongest": null, "kinetic_energy_and_motion": "Se 51%, Ag 27%, Sn 15%; stretches Ag–Se"}, {"frequency_cm-1": 150, "symmetry": "B2", "area_percent_of_strongest": null, "kinetic_energy_and_motion": "Se 58%, Ag 23%; stretches Ag–Se"}, {"frequency_cm-1": 161, "symmetry": "A1", "area_percent_of_strongest": null, "kinetic_energy_and_motion": "Se 72%, Ag 24%; stretches Ag–Se"}, {"frequency_cm-1": 163, "symmetry": "B2", "area_percent_of_strongest": null, "kinetic_energy_and_motion": "Se 63%, Te 17%; stretches Ag–Se"}, {"frequency_cm-1": 164, "symmetry": "A2", "area_percent_of_strongest": null, "kinetic_energy_and_motion": "Se 71%, Ag 27%; stretches Ag–Se"}, {"frequency_cm-1": 165, "symmetry": "B1", "area_percent_of_strongest": null, "kinetic_energy_and_motion": "Se 73%, Ag 27%; stretches Ag–Se"}, {"frequency_cm-1": 167, "symmetry": "A1", "area_percent_of_strongest": null, "kinetic_energy_and_motion": "Te 48%, Sn 33%"}, {"frequency_cm-1": 173, "symmetry": "B2", "area_percent_of_strongest": null, "kinetic_energy_and_motion": "Sn 49%, Te 38%"}, {"frequency_cm-1": 214, "symmetry": "B2", "area_percent_of_strongest": null, "kinetic_energy_and_motion": "Se 67%, Sn 31%; stretches Sn–Se"}, {"frequency_cm-1": 223, "symmetry": "A1", "area_percent_of_strongest": null, "kinetic_energy_and_motion": "Se 66%, Sn 32%; stretches Sn–Se"}, {"frequency_cm-1": 244, "symmetry": "A2", "area_percent_of_strongest": null, "kinetic_energy_and_motion": "Se 54%, Sn 46%; stretches Sn–Se"}, {"frequency_cm-1": 245, "symmetry": "B1", "area_percent_of_strongest": null, "kinetic_energy_and_motion": "Se 55%, Sn 45%; stretches Sn–Se"}], "optical_modes_by_where_symmetry_allows_them": {"Raman": "8A2", "Raman and infrared": "9A1 + 7B1 + 9B2"}, "mean_electronic_permittivity": null}, "structure": {"cell": {"a": 12.781, "b": 7.557, "c": 7.246}, "sites": [["Ag", "8b", 0.1724, 0.1549, 0], ["Sn", "4a", 0, 0.3161, 0.4534], ["Te", "4a", 0, 0.3271, 0.8446], ["Se", "8b", 0.1682, 0.1672, 0.3611]], "relaxed_in": "r²SCAN+rVV10", "starting_structure": "a calculated one from the Alexandria database"}, "ground_state": {"method": "r²SCAN+rVV10", "program": "dft", "energy_above_hull_meV_per_atom": 61, "magnetic_order": "none"}, "notes_on_the_results": {"notes": ["In r²SCAN+rVV10 the crystal has almost no gap, so any laser would be in resonance.", "In r²SCAN+rVV10 the least direct gap is only 0.25 eV, under our limit of 0.3 eV, below which the response to a field may not be converged.", "In r²SCAN+rVV10 the least direct gap is only 0.25 eV, under our limit of 0.7 eV, below which a response of third order depends strongly on the gap, and may not be converged. So the lines' areas, the permittivity and any longitudinal frequency are unsettled, and nothing that rests on them counts as a value.", "Its lines under 50 cm⁻¹ aren't counted among the strongest, in the shares or in the efficiencies. They lie close to the laser's own line, and their areas go nearly as the inverse square of an unsure frequency. As calculated, and in percent of the strongest line above 50 cm⁻¹, those areas are 1 at 17, 11 at 21, 3 at 24, 7 at 26, under 1 at 38, 5 at 42, under 1 at 43 and under 1 at 49 cm⁻¹.", "By the unsettled areas, the line of largest area above 50 cm⁻¹, at 139 cm⁻¹ and of symmetry A1, has an efficiency of 105954 × 10⁻⁹ per cm and steradian, and 48% of the area of all the transverse lines above 50 cm⁻¹. Together, they have 219574 × 10⁻⁹ per cm and steradian.", "In the vibration at 139 cm⁻¹, with the largest move of an atom taken as 0.1 Å, the first-order changes of length include +0.02 Å for Sn–Se (2.52 Å long), −0.03 to +0.01 Å for Ag–Se (2.62 to 2.64 Å long, and changing most at 2.62), −0.07 Å for Ag–Te (2.80 Å long) and +0.09 to +0.10 Å for Sn–Te (2.81 to 2.84 Å long).", "With a least direct gap of only 0.25 eV in r²SCAN+rVV10, the Raman strengths are rough, and in our test a gap of 1.2 eV gave ZnO the wrong strongest line. They grow fast as a gap narrows, so any error in the gap shows in them, and a laser of 2.33 eV that is near the real gap, or above it, gives other strengths, by resonance.", "The lowest frequency is too near zero to tell whether the crystal would distort, since for such a vibration a real one under 20 cm⁻¹ can't be told from an imaginary one.", "Polar modes are given at their transverse frequencies, with only the Raman area that is scattered within about 15 cm⁻¹ of those. Their longitudinal and oblique waves scatter at other frequencies, up to 253 cm⁻¹, and are left out of the lines, the total and the shares."]}, "run_times": {"this_property": ["r²SCAN+rVV10 finite-difference Γ-point phonons with their ground state (12 atoms, 5×5×5 k-mesh): 13 s on one H100 GPU.", "r²SCAN+rVV10 finite-difference Γ-point phonons with their ground state (12 atoms, 432 k-points): 13 min on 16 vCPUs (AMD EPYC).", "r²SCAN DFPT permittivity and Born charges with their ground state (12 atoms, 5×5×5 k-mesh, further k-points of its own for the field's response): 10 min on 4 vCPUs (Intel Xeon 6975P-C).", "r²SCAN DFPT Raman tensors and χ⁽²⁾ with their ground state (12 atoms, 36 k-points, 288-point k-mesh for the density and further k-points of its own for the field's response): 28 min on 16 vCPUs (AMD EPYC).", "Together these used 12 vCPU-hours and 13 s of an H100."]}}